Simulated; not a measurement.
{"series": "recombinative desorption, as the cover of the other sites changes (reaction: Cl* + H* → HCl(g); crystal: Si; face: (001)-2×1; at neighbouring atoms of two dimers in one row (Si–Cl and Sn–H))", "what_changes": "the cover of the other sites", "about": "These values are gathered from the members' own records, and the series may have further members that aren't given here. A pair of members is compared in the methods that have both. The methods disagree on it if two put it in opposite orders, each by more than any stated margin, and it's otherwise too close to tell if one is within that margin. Signs are counted likewise. A percentage is null where the mean size is within the margin. Agreement between methods doesn't show that they're right.", "quantities": [{"quantity": "the barrier from the lowest earlier minimum on the surface to the saddle, in eV", "methods_and_checks": [{"for": ["H"], "about": "Plane-wave PAW DFT on slabs in the DFT code, with no zero-point terms. A learned potential proposed the structures, r²SCAN+rVV10 converged them, and any other method is a single point on those. This sort of step missed our check against measurements. Against 6 measured barriers to the desorption of H₂ from Si, Ge and diamond, and of HCl and HBr from Ge, with zero-point terms added and the lowest of our mechanisms for each, r²SCAN+rVV10 was off by 0.33 eV on average (15% of their mean size), and too high in 4. On the same structures the error was 0.34 eV (15%) in HSE06-D3(BJ), 0.43 eV (19%) in rev-vdW-DF2, 0.49 eV (21%) in RPBE. Of 8 differences over 0.3 eV between those cases, r²SCAN+rVV10 had the right sign in 8, and was off by 0.63 eV (39%) on average. Most of the references rest on desorption peaks with an assumed prefactor, and are uncertain by about 15%. The largest misses, on diamond, are each for one mechanism. RPBE has no dispersion term, so can put a state that dispersion binds, as it does a large adsorbed molecule, far too high. The methods' agreement is therefore also counted without it. A value “on a cluster” is a hybrid's on the slab, corrected to the named method on a cluster that is cut from it, and so isn't independent of that hybrid's."}, {"for": ["none"], "about": "Plane-wave PAW DFT on slabs in the DFT code, with no zero-point terms. A learned potential proposed the structures, r²SCAN+rVV10 converged them, and any other method is a single point on those. This sort of step missed our check against measurements. Against 6 measured barriers to the desorption of H₂ from Si, Ge and diamond, and of HCl and HBr from Ge, with zero-point terms added and the lowest of our mechanisms for each, r²SCAN+rVV10 was off by 0.33 eV on average (15% of their mean size), and too high in 4. On the same structures the error was 0.34 eV (15%) in HSE06-D3(BJ), 0.43 eV (19%) in rev-vdW-DF2, 0.49 eV (21%) in RPBE. Of 8 differences over 0.3 eV between those cases, r²SCAN+rVV10 had the right sign in 8, and was off by 0.63 eV (39%) on average. Most of the references rest on desorption peaks with an assumed prefactor, and are uncertain by about 15%. The largest misses, on diamond, are each for one mechanism. RPBE has no dispersion term, so can put a state that dispersion binds, as it does a large adsorbed molecule, far too high. The methods' agreement is therefore also counted without it."}], "members": [{"member": "H", "note": "Its own record lists a doubt. Its saddle is very loose, or another motion's.", "r²SCAN+rVV10": 2.25, "CCSD(T) on a cluster": 2.31, "HSE06-D3(BJ)": 2.23, "rev-vdW-DF2": 1.93, "RPBE": 1.92, "ωB97M-V on a cluster": 2.36}, {"member": "none", "note": "Its own record lists a doubt. Its saddle is very loose, or another motion's.", "r²SCAN+rVV10": 1.87, "HSE06-D3(BJ)": 1.75, "rev-vdW-DF2": 1.38, "RPBE": 1.42}], "agreement": {"margin": 0.03, "all methods but CCSD(T) on a cluster and RPBE and ωB97M-V on a cluster": {"on_each_member's_sign": {"agree": 2, "disagree": 0}, "on_each_pair's_order": {"agree": 1, "disagree": 0}}, "all methods": {"on_each_member's_sign": {"agree": 2, "disagree": 0}, "on_each_pair's_order": {"agree": 1, "disagree": 0}}, "HSE06-D3(BJ) against r²SCAN+rVV10": {"on_each_member's_sign": {"agree": 2, "disagree": 0}, "on_each_pair's_order": {"agree": 1, "disagree": 0}, "mean_difference": -0.07, "mean_absolute_difference_as_percent_of_the_mean_size": 3.4, "mean_absolute_difference_in_changes_between_members_as_percent_of_their_mean_size": 26.3}, "rev-vdW-DF2 against r²SCAN+rVV10": {"on_each_member's_sign": {"agree": 2, "disagree": 0}, "on_each_pair's_order": {"agree": 1, "disagree": 0}, "mean_difference": -0.405, "mean_absolute_difference_as_percent_of_the_mean_size": 19.7, "mean_absolute_difference_in_changes_between_members_as_percent_of_their_mean_size": 44.7}, "RPBE against r²SCAN+rVV10": {"on_each_member's_sign": {"agree": 2, "disagree": 0}, "on_each_pair's_order": {"agree": 1, "disagree": 0}, "mean_difference": -0.39, "mean_absolute_difference_as_percent_of_the_mean_size": 18.9, "mean_absolute_difference_in_changes_between_members_as_percent_of_their_mean_size": 31.6}}}, {"quantity": "the largest rise on the whole way from the reactants to the products, any desorption included, in eV", "methods_and_checks": [{"for": ["H"], "about": "Plane-wave PAW DFT on slabs in the DFT code, with no zero-point terms. A learned potential proposed the structures, r²SCAN+rVV10 converged them, and any other method is a single point on those. This sort of step missed our check against measurements. Against 6 measured barriers to the desorption of H₂ from Si, Ge and diamond, and of HCl and HBr from Ge, with zero-point terms added and the lowest of our mechanisms for each, r²SCAN+rVV10 was off by 0.33 eV on average (15% of their mean size), and too high in 4. On the same structures the error was 0.34 eV (15%) in HSE06-D3(BJ), 0.43 eV (19%) in rev-vdW-DF2, 0.49 eV (21%) in RPBE. Of 8 differences over 0.3 eV between those cases, r²SCAN+rVV10 had the right sign in 8, and was off by 0.63 eV (39%) on average. Most of the references rest on desorption peaks with an assumed prefactor, and are uncertain by about 15%. The largest misses, on diamond, are each for one mechanism. RPBE has no dispersion term, so can put a state that dispersion binds, as it does a large adsorbed molecule, far too high. The methods' agreement is therefore also counted without it. A value “on a cluster” is a hybrid's on the slab, corrected to the named method on a cluster that is cut from it, and so isn't independent of that hybrid's."}, {"for": ["none"], "about": "Plane-wave PAW DFT on slabs in the DFT code, with no zero-point terms. A learned potential proposed the structures, r²SCAN+rVV10 converged them, and any other method is a single point on those. This sort of step missed our check against measurements. Against 6 measured barriers to the desorption of H₂ from Si, Ge and diamond, and of HCl and HBr from Ge, with zero-point terms added and the lowest of our mechanisms for each, r²SCAN+rVV10 was off by 0.33 eV on average (15% of their mean size), and too high in 4. On the same structures the error was 0.34 eV (15%) in HSE06-D3(BJ), 0.43 eV (19%) in rev-vdW-DF2, 0.49 eV (21%) in RPBE. Of 8 differences over 0.3 eV between those cases, r²SCAN+rVV10 had the right sign in 8, and was off by 0.63 eV (39%) on average. Most of the references rest on desorption peaks with an assumed prefactor, and are uncertain by about 15%. The largest misses, on diamond, are each for one mechanism. RPBE has no dispersion term, so can put a state that dispersion binds, as it does a large adsorbed molecule, far too high. The methods' agreement is therefore also counted without it."}], "members": [{"member": "H", "note": "Its own record lists a doubt.", "r²SCAN+rVV10": 2.55, "HSE06-D3(BJ)": 2.55, "rev-vdW-DF2": 2.21, "RPBE": 1.92, "ωB97M-V on a cluster": 2.73}, {"member": "none", "note": "Its own record lists a doubt.", "r²SCAN+rVV10": 1.93, "HSE06-D3(BJ)": 1.83, "rev-vdW-DF2": 1.44, "RPBE": 1.44}], "agreement": {"margin": 0.03, "all methods but RPBE and ωB97M-V on a cluster": {"on_each_member's_sign": {"agree": 2, "disagree": 0}, "on_each_pair's_order": {"agree": 1, "disagree": 0}}, "all methods": {"on_each_member's_sign": {"agree": 2, "disagree": 0}, "on_each_pair's_order": {"agree": 1, "disagree": 0}}, "HSE06-D3(BJ) against r²SCAN+rVV10": {"on_each_member's_sign": {"agree": 2, "disagree": 0}, "on_each_pair's_order": {"agree": 1, "disagree": 0}, "mean_difference": -0.05, "mean_absolute_difference_as_percent_of_the_mean_size": 2.2, "mean_absolute_difference_in_changes_between_members_as_percent_of_their_mean_size": 16.1}, "rev-vdW-DF2 against r²SCAN+rVV10": {"on_each_member's_sign": {"agree": 2, "disagree": 0}, "on_each_pair's_order": {"agree": 1, "disagree": 0}, "mean_difference": -0.415, "mean_absolute_difference_as_percent_of_the_mean_size": 18.5, "mean_absolute_difference_in_changes_between_members_as_percent_of_their_mean_size": 24.2}, "RPBE against r²SCAN+rVV10": {"on_each_member's_sign": {"agree": 2, "disagree": 0}, "on_each_pair's_order": {"agree": 1, "disagree": 0}, "mean_difference": -0.56, "mean_absolute_difference_as_percent_of_the_mean_size": 25.0, "mean_absolute_difference_in_changes_between_members_as_percent_of_their_mean_size": 22.6}}}, {"quantity": "the reaction energy, in eV", "methods_and_checks": [{"for": ["H"], "about": "Plane-wave PAW DFT on slabs in the DFT code, with no zero-point terms. A learned potential proposed the structures, r²SCAN+rVV10 converged them, and any other method is a single point on those. This sort of step missed our check against measurements. Against 6 measured barriers to the desorption of H₂ from Si, Ge and diamond, and of HCl and HBr from Ge, with zero-point terms added and the lowest of our mechanisms for each, r²SCAN+rVV10 was off by 0.33 eV on average (15% of their mean size), and too high in 4. On the same structures the error was 0.34 eV (15%) in HSE06-D3(BJ), 0.43 eV (19%) in rev-vdW-DF2, 0.49 eV (21%) in RPBE. Of 8 differences over 0.3 eV between those cases, r²SCAN+rVV10 had the right sign in 8, and was off by 0.63 eV (39%) on average. Most of the references rest on desorption peaks with an assumed prefactor, and are uncertain by about 15%. The largest misses, on diamond, are each for one mechanism. RPBE has no dispersion term, so can put a state that dispersion binds, as it does a large adsorbed molecule, far too high. The methods' agreement is therefore also counted without it. A value “on a cluster” is a hybrid's on the slab, corrected to the named method on a cluster that is cut from it, and so isn't independent of that hybrid's."}, {"for": ["none"], "about": "Plane-wave PAW DFT on slabs in the DFT code, with no zero-point terms. A learned potential proposed the structures, r²SCAN+rVV10 converged them, and any other method is a single point on those. This sort of step missed our check against measurements. Against 6 measured barriers to the desorption of H₂ from Si, Ge and diamond, and of HCl and HBr from Ge, with zero-point terms added and the lowest of our mechanisms for each, r²SCAN+rVV10 was off by 0.33 eV on average (15% of their mean size), and too high in 4. On the same structures the error was 0.34 eV (15%) in HSE06-D3(BJ), 0.43 eV (19%) in rev-vdW-DF2, 0.49 eV (21%) in RPBE. Of 8 differences over 0.3 eV between those cases, r²SCAN+rVV10 had the right sign in 8, and was off by 0.63 eV (39%) on average. Most of the references rest on desorption peaks with an assumed prefactor, and are uncertain by about 15%. The largest misses, on diamond, are each for one mechanism. RPBE has no dispersion term, so can put a state that dispersion binds, as it does a large adsorbed molecule, far too high. The methods' agreement is therefore also counted without it."}], "members": [{"member": "H", "note": "Its own record lists a doubt.", "r²SCAN+rVV10": 2.55, "HSE06-D3(BJ)": 2.55, "rev-vdW-DF2": 2.21, "RPBE": 1.89, "ωB97M-V on a cluster": 2.73}, {"member": "none", "note": "Its own record lists a doubt.", "r²SCAN+rVV10": 1.93, "HSE06-D3(BJ)": 1.83, "rev-vdW-DF2": 1.44, "RPBE": 1.11}], "agreement": {"margin": 0.03, "all methods but RPBE and ωB97M-V on a cluster": {"on_each_member's_sign": {"agree": 2, "disagree": 0}, "on_each_pair's_order": {"agree": 1, "disagree": 0}}, "all methods": {"on_each_member's_sign": {"agree": 2, "disagree": 0}, "on_each_pair's_order": {"agree": 1, "disagree": 0}}, "HSE06-D3(BJ) against r²SCAN+rVV10": {"on_each_member's_sign": {"agree": 2, "disagree": 0}, "on_each_pair's_order": {"agree": 1, "disagree": 0}, "mean_difference": -0.05, "mean_absolute_difference_as_percent_of_the_mean_size": 2.2, "mean_absolute_difference_in_changes_between_members_as_percent_of_their_mean_size": 16.1}, "rev-vdW-DF2 against r²SCAN+rVV10": {"on_each_member's_sign": {"agree": 2, "disagree": 0}, "on_each_pair's_order": {"agree": 1, "disagree": 0}, "mean_difference": -0.415, "mean_absolute_difference_as_percent_of_the_mean_size": 18.5, "mean_absolute_difference_in_changes_between_members_as_percent_of_their_mean_size": 24.2}, "RPBE against r²SCAN+rVV10": {"on_each_member's_sign": {"agree": 2, "disagree": 0}, "on_each_pair's_order": {"agree": 1, "disagree": 0}, "mean_difference": -0.74, "mean_absolute_difference_as_percent_of_the_mean_size": 33.0, "mean_absolute_difference_in_changes_between_members_as_percent_of_their_mean_size": 25.8}}}]}